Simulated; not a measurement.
{"formula": "CsIn4Br5", "space_group": "I4/mmm", "property": "band gap", "method": {"name": "HSE06, without phonons or spin–orbit coupling, but for the values that name the coupling", "program": "dft", "known_error": "In our tests on 31 oxides and halides of Zn, Cd, Ga, In, Ge, Sn or Sb, HSE06's gap was nearly always narrower than the measured one, by 0.55 eV on average."}, "notes": ["HSE06's band edges were sought on its k-mesh, at points where the ground state's bands lie at or near their edges, and where its own levels pointed to a narrower gap. So a place that symmetry doesn't fix is usually taken from those bands, and is only rough.", "Coordinates of k are in the reciprocal axes of the conventional cell."], "values": {"band_gap_eV": 2.23, "gap_type": "indirect, but nearly direct", "valence_top_at": "near k = (0.49, 0, 0.05)", "conduction_bottom_at": "near k = (0.45, 0, 0.94)", "least_direct_gap_eV": 2.25, "least_direct_gap_at": "near k = (0.48, 0.01, 0.99)", "band_gap_with_spin_orbit_eV": 2.2}, "structure": {"cell": {"a": 4.75, "c": 33.463}, "sites": [["Cs", "2a", 0, 0, 0], ["In", "4e", 0, 0, 0.2016], ["In", "4e", 0, 0, 0.3975], ["Br", "2b", 0, 0, 0.5], ["Br", "4e", 0, 0, 0.1092], ["Br", "4e", 0, 0, 0.3056]], "relaxed_in": "r²SCAN+rVV10", "starting_structure": "a calculated one, made by putting other elements into a structure from the Materials Project or the Crystallography Open Database and relaxing it with the learned potential PET-OMat"}, "ground_state": {"method": "r²SCAN+rVV10", "program": "dft", "energy_above_hull_meV_per_atom": 95, "band_gap_eV": 1.8, "magnetic_order": "none"}, "notes_on_the_results": {"notes": ["At their nearest, the two edges' k-points lie 0.07 Å⁻¹ apart.", "The gap with spin–orbit coupling is HSE06's, less the 0.03 eV that the coupling takes from the gap in r²SCAN on this structure.", "The remaining notes are on the crystal's structure and ground state.", "Another structure of this formula, one from Alexandria in space group C2/m, lies 11 meV per atom below the crystal."]}, "run_times": {"this_property": ["HSE06 single point with band energies (10 atoms, 25 k-points, bands at 4 k-points): 13 s on 16 vCPUs (AMD EPYC).", "r²SCAN single point, 2 runs (10 atoms): 8 s (25 k-points) and 16 s (128 k-points) on 4 vCPUs (Intel Xeon).", "r²SCAN single point with band energies, 5 runs (10 atoms, 25 k-points): from 10 s (bands at 10 k-points) to 27 s (bands at 40 k-points) on 4 vCPUs (Intel Xeon), summing to 86 s.", "r²SCAN+SOC single point with band energies (10 atoms, 25 k-points, with a search for the band edges over many further k-points): 15 s on 16 vCPUs (Intel Xeon).", "Together these used 15 vCPU-minutes.", "Of these, the runs added for a study of the band edges with spin–orbit coupling (methods run: r²SCAN, r²SCAN+SOC) used 11 vCPU-minutes.", "A calculation may also rest on runs that weren't added for it."]}}